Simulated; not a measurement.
{"formula": "Mg2HfO4", "space_group": "C2/m", "property": "phonon spectrum", "method": {"name": "harmonic phonons by finite displacements in r²SCAN", "program": "The DFT code for the forces and phonopy 4.13 for the interpolation, with our own scripts for the force constants and sums", "known_error": "In our tests of r²SCAN on insulators without moments, the highest optical frequency at Γ, without any longitudinal shift, was typically 1.3% from the measured one (91 crystals) and the entropy at 298 K 1.2% (62), with nine in ten within about 6 and 4%, but one soft polar mode was 30% too low."}, "notes": ["The force constants are from frozen waves at 14 distinct wavevectors, on a superlattice that is at least 12 Å across.", "The LO–TO splitting is from Born charges and ε∞ found by perturbation theory with r²SCAN.", "The optical frequencies at Γ are without the shift of the longitudinal modes.", "The sums over the modes are given whether or not the crystal survives to each temperature, and leave out anharmonicity and thermal expansion.", "An instability between the calculated wavevectors could be missed, as could a weak one to a uniform strain.", "The Debye temperature is that of a Debye spectrum with the same mean frequency, and can lie far from the usual one, which rests on the sound waves.", "The dispersion's lines are in the reciprocal axes of the conventional cell, and run from Γ up to the wave that doubles the primitive cell. A point with * is interpolated, which is least sure for the lowest branches, and can make a real mode imaginary. At ζ = 0 the longitudinal modes have their shift for that direction.", "Wavevectors q are in the reciprocal axes of the conventional cell.", "The values leave out spin–orbit coupling.", "The remaining notes are on the crystal's structure and ground state.", "The gap in r²SCAN is typically 20 to 30% too narrow, by our tests."], "structure": {"cell": {"a": 10.979, "b": 3.302, "c": 5.133, "beta": 106.39}, "sites": [["Mg", "4i", 0.3538, 0, 0.4777], ["Hf", "2a", 0, 0, 0], ["O", "4i", 0.1628, 0, 0.3217], ["O", "4i", 0.4478, 0, 0.2057]], "relaxed_in": "r²SCAN", "starting_structure": "a calculated one from the Alexandria database"}, "values": {"has_imaginary_modes": false, "highest_frequency_cm-1": 766, "optical_frequencies_at_gamma_cm-1": [141, 156, 204, 265, 280, 325, 335, 338, 391, 429, 462, 479, 508, 525, 552, 554, 648, 735], "highest_longitudinal_frequency_at_gamma_cm-1": 743, "frequencies_at_zone_boundary_cm-1": {"q = (1, 0, 1/2)": [55, 59, 121, 150, 192, 231, 261, 275, 292, 310, 368, 377, 432, 443, 509, 526, 539, 553, 602, 698, 759], "q = (1, 0, 0)": [66, 68, 115, 178, 216, 230, 282, 294, 335, 342, 345, 352, 399, 429, 501, 530, 549, 577, 647, 700, 746], "q = (0, 0, 1/2)": [73, 93, 157, 166, 176, 197, 251, 252, 310, 319, 360, 380, 443, 488, 520, 531, 548, 574, 596, 701, 766], "q = (1/2, 1/2, 1/2)": [82, 126, 175, 180, 211, 241, 279, 310, 346, 351, 410, 435, 461, 472, 488, 501, 567, 592, 594, 630, 684], "q = (1/2, 1/2, 0)": [91, 135, 186, 219, 235, 248, 272, 304, 322, 363, 364, 416, 449, 469, 497, 501, 570, 600, 616, 639, 686]}, "dispersion_cm-1": {"(ζ, 0, 0)": {"ζ = 0": [0, 0, 0, 141, 156, 222, 280, 296, 335, 338, 346, 391, 429, 464, 479, 525, 552, 553, 648, 728, 735], "ζ = 1/4*": [28, 28, 49, 144, 163, 227, 273, 297, 335, 341, 345, 387, 429, 450, 486, 526, 552, 558, 647, 722, 739], "ζ = 1/2": [50, 51, 87, 154, 183, 244, 258, 298, 333, 344, 346, 375, 427, 429, 494, 527, 551, 567, 646, 712, 743], "ζ = 3/4*": [62, 64, 108, 169, 206, 240, 267, 297, 333, 343, 350, 358, 407, 429, 499, 529, 549, 574, 646, 704, 745], "ζ = 1": [66, 68, 115, 178, 216, 230, 282, 294, 335, 342, 345, 352, 399, 429, 501, 530, 549, 577, 647, 700, 746]}, "(0, ζ, 0)": {"ζ = 0": [0, 0, 0, 156, 181, 204, 265, 280, 325, 335, 391, 429, 462, 468, 479, 508, 552, 554, 648, 692, 735], "ζ = 1/4*": [76, 98, 153, 180, 186, 240, 257, 319, 329, 364, 386, 387, 442, 461, 493, 505, 558, 575, 641, 663, 714], "ζ = 1/2": [91, 137, 181, 212, 228, 259, 281, 305, 324, 339, 391, 408, 453, 460, 499, 503, 574, 596, 613, 639, 688], "ζ = 3/4*": [79, 120, 152, 232, 234, 269, 271, 307, 328, 329, 356, 396, 417, 461, 477, 526, 545, 573, 640, 680, 722], "ζ = 1": [66, 68, 115, 178, 216, 230, 282, 294, 335, 342, 345, 352, 399, 429, 501, 530, 549, 577, 647, 700, 746]}, "(0, 0, ζ)": {"ζ = 0": [0, 0, 0, 141, 156, 235, 278, 280, 335, 338, 376, 391, 429, 478, 479, 516, 525, 552, 648, 735, 741], "ζ = 1/8*": [29, 32, 57, 142, 157, 233, 271, 276, 332, 338, 372, 391, 430, 477, 488, 521, 526, 552, 644, 725, 749], "ζ = 1/4*": [53, 60, 109, 150, 158, 224, 258, 267, 325, 333, 366, 388, 435, 480, 502, 528, 535, 551, 632, 713, 758], "ζ = 3/8*": [69, 83, 150, 159, 166, 207, 252, 258, 315, 324, 361, 383, 440, 486, 515, 530, 549, 557, 612, 705, 764], "ζ = 1/2": [73, 93, 157, 166, 176, 197, 251, 252, 310, 319, 360, 380, 443, 488, 520, 531, 548, 574, 596, 701, 766]}}, "density_of_states": {"bin_width_cm-1": 40, "percent_of_modes": [0, 3, 6, 5, 6, 8, 7, 6, 8, 6, 7, 6, 7, 6, 6, 5, 2, 5, 2, 0]}, "mean_frequency_cm-1": 382, "mean_frequency_by_element_cm-1": {"Mg": 357, "Hf": 154, "O": 452}, "debye_temperature_of_the_mean_frequency_K": 733, "widest_gap_cm-1": 0, "zero_point_energy_meV_per_atom": 71.1, "vibrational_free_energy_meV_per_atom": {"50 K": 71, "100 K": 70, "200 K": 62, "298 K": 48, "600 K": -31, "1000 K": -190}, "vibrational_entropy_J_per_K_mol_atoms": {"50 K": 1.0, "100 K": 3.7, "200 K": 10.7, "298 K": 17.2, "600 K": 32.0, "1000 K": 44.1}, "isochoric_heat_capacity_J_per_K_mol_atoms": {"50 K": 2.1, "100 K": 6.4, "200 K": 14.1, "298 K": 18.5, "600 K": 23.0, "1000 K": 24.2}, "isochoric_specific_heat_at_298_K_J_per_g_K": 0.445, "mean_on_site_force_constant_N_per_m": {"Mg": 210, "Hf": 366, "O": 219}, "rms_displacement_along_one_axis_at_298_K_Å": {"Mg": 0.073, "Hf": 0.063, "O": 0.077}, "rms_displacement_along_one_axis_at_0_K_Å": {"Mg": 0.049, "Hf": 0.029, "O": 0.054}, "rms_displacement_by_axis_at_298_K_Å": {"Mg": {"a": 0.071, "b": 0.07, "c": 0.075}, "Hf": {"a": 0.072, "b": 0.059, "c": 0.063}, "O": {"a": 0.08, "b": 0.072, "c": 0.077}}}, "ground_state": {"method": "r²SCAN", "program": "dft", "energy_above_hull_meV_per_atom": 90, "magnetic_order": "none"}, "notes_on_the_results": {"notes": ["The zone's boundary is listed only where a wave doubles the cell. The softest mode there has 78% of its kinetic energy on Hf and 14% on O, and moves the atoms mostly along b. Hf moves furthest.", "The spectrum has no gap wider than 6 cm⁻¹."]}, "run_times": {"this_property": ["r²SCAN single point, 65 runs: from 7 s (7 atoms, 128 k-points) to 26 s (14 atoms, 64 k-points) on 4 vCPUs (AMD EPYC), summing to 21 min.", "r²SCAN single point, 70 runs (28 atoms, 32 k-points): 11 to 22 s each on 16 vCPUs (AMD EPYC), summing to 17 min.", "r²SCAN DFPT permittivity and Born charges with their ground state (7 atoms, 120 k-points, further k-points of its own for the field's response): 9 s on 16 vCPUs (AMD EPYC).", "phonopy, phonon spectrum and thermal properties from given force constants (7 atoms): 5 s on 4 vCPUs (AMD EPYC).", "phonopy, phonon density of states from given force constants (7 atoms): 4 s on 4 vCPUs (AMD EPYC).", "phonopy, phonon dispersion from given force constants (7 atoms): 2 s on 4 vCPUs (AMD EPYC).", "Together these used 5.9 vCPU-hours."]}}